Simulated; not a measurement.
{"formula": "SrCr2SnO6", "space_group": "R3", "property": "phonon spectrum", "method": {"name": "harmonic phonons by finite displacements in r²SCAN+U", "program": "The DFT code for the forces and phonopy 4.13 for the interpolation, with our own scripts for the force constants and sums", "known_error": "In our tests of r²SCAN on magnetic insulators, mostly with a U, the highest optical frequency at Γ, without any longitudinal shift, was typically 1% from the measured one and at worst 35% (17 crystals), and the entropy, which lacks the spins' part, up to 22% too low (4)."}, "notes": ["The force constants are from frozen waves at 4 distinct wavevectors, on a superlattice that is at least 10 Å across.", "The LO–TO splitting is from Born charges and ε∞ found by perturbation theory with PBEsol+U, on the crystal as relaxed in PBEsol+U, with a U of 2.8 eV on Cr, so the longitudinal modes and the highest frequency are less sure than the rest.", "The optical frequencies at Γ are without the shift of the longitudinal modes.", "The sums over the modes are given whether or not the crystal survives to each temperature, and leave out anharmonicity, thermal expansion and the spins' part.", "An instability between the calculated wavevectors could be missed, as could a weak one to a uniform strain.", "The Debye temperature is that of a Debye spectrum with the same mean frequency, and can lie far from the usual one, which rests on the sound waves.", "The dispersion's lines are in the reciprocal axes of the conventional cell, and run from Γ up to the wave that doubles the primitive cell. A point with * is interpolated, which is least sure for the lowest branches, and can make a real mode imaginary. At ζ = 0 the longitudinal modes have their shift for that direction.", "Wavevectors q are in the reciprocal axes of the conventional cell.", "The values leave out spin–orbit coupling.", "The remaining notes are on the crystal's structure and ground state.", "In our tests on oxides, the gap in r²SCAN with a U missed measured ones by 0.5 eV on average, and was about as often too wide as too narrow.", "r²SCAN+U can choose the wrong magnetic order, or give one to a crystal that really has none."], "structure": {"cell": {"a": 5.349, "c": 13.913}, "sites": [["Sr", "3a", 0, 0, 0], ["Cr", "3a", 0, 0, 0.2347], ["Cr", "3a", 0, 0, 0.7384], ["Sn", "3a", 0, 0, 0.5318], ["O", "9b", 0.0336, 0.3331, 0.8151], ["O", "9b", 0.1134, 0.7613, 0.3072]], "relaxed_in": "r²SCAN+U (U = 1 eV on Cr)", "starting_structure": "a calculated one from the Alexandria database"}, "values": {"has_imaginary_modes": false, "highest_frequency_cm-1": 720, "optical_frequencies_at_gamma_cm-1": [129, 184, 184, 211, 236, 236, 278, 278, 332, 332, 335, 364, 372, 376, 376, 442, 451, 451, 465, 468, 468, 555, 555, 585, 585, 598, 700], "highest_longitudinal_frequency_at_gamma_cm-1": 718, "frequencies_at_zone_boundary_cm-1": {"q = (0, 1/2, 1)": [95, 108, 131, 136, 152, 184, 209, 212, 244, 268, 283, 290, 317, 334, 366, 384, 396, 409, 434, 442, 468, 487, 488, 528, 543, 551, 592, 604, 661, 685], "q = (1/2, 0, 1/2)": [98, 101, 122, 132, 160, 170, 215, 237, 252, 268, 300, 307, 311, 328, 350, 369, 395, 419, 431, 447, 460, 466, 496, 530, 550, 560, 596, 605, 673, 705], "q = (0, 0, 3/2)": [112, 114, 114, 139, 139, 161, 237, 256, 256, 283, 283, 290, 321, 321, 355, 382, 382, 400, 444, 444, 458, 477, 477, 541, 541, 577, 598, 598, 657, 720]}, "dispersion_cm-1": {"(ζ, 0, 0)": {"ζ = 0": [0, 0, 0, 129, 184, 187, 211, 236, 242, 278, 279, 332, 335, 335, 364, 372, 376, 385, 442, 451, 464, 465, 468, 523, 555, 578, 585, 598, 667, 700], "ζ = 3/4*": [96, 102, 120, 148, 155, 165, 216, 232, 246, 281, 290, 307, 319, 327, 353, 370, 392, 407, 437, 446, 464, 474, 495, 532, 542, 559, 595, 605, 660, 708], "ζ = 3/2": [95, 108, 131, 136, 152, 184, 209, 212, 244, 268, 283, 290, 317, 334, 366, 384, 396, 409, 434, 442, 468, 487, 488, 528, 543, 551, 592, 604, 661, 685]}, "(ζ, ζ, 0)": {"ζ = 0": [0, 0, 0, 129, 184, 187, 211, 236, 242, 278, 279, 332, 335, 335, 364, 372, 376, 385, 442, 451, 464, 465, 468, 523, 555, 578, 585, 598, 667, 700], "ζ = 1/3*": [98, 116, 119, 134, 150, 168, 207, 241, 250, 272, 290, 305, 316, 318, 355, 381, 396, 420, 435, 440, 467, 474, 494, 510, 552, 561, 591, 607, 670, 692], "ζ = 1/2": [95, 108, 131, 136, 152, 184, 209, 212, 244, 268, 283, 290, 317, 334, 366, 384, 396, 409, 434, 442, 468, 487, 488, 528, 543, 551, 592, 604, 661, 685]}, "(0, 0, ζ)": {"ζ = 0": [0, 0, 0, 137, 184, 184, 223, 236, 236, 278, 278, 332, 332, 349, 364, 376, 376, 378, 451, 451, 459, 468, 468, 555, 555, 566, 585, 585, 643, 718], "ζ = 3/4*": [71, 73, 105, 134, 160, 170, 221, 243, 247, 279, 288, 322, 328, 329, 354, 377, 384, 394, 439, 456, 458, 468, 475, 546, 547, 571, 588, 599, 650, 719], "ζ = 3/2": [112, 114, 114, 139, 139, 161, 237, 256, 256, 283, 283, 290, 321, 321, 355, 382, 382, 400, 444, 444, 458, 477, 477, 541, 541, 577, 598, 598, 657, 720]}}, "density_of_states": {"bin_width_cm-1": 40, "percent_of_modes": [0, 1, 7, 8, 4, 7, 6, 9, 8, 7, 6, 10, 5, 7, 6, 3, 3, 3]}, "mean_frequency_cm-1": 367, "mean_frequency_by_element_cm-1": {"Sr": 155, "Cr": 310, "Sn": 201, "O": 450}, "debye_temperature_of_the_mean_frequency_K": 705, "widest_gap_cm-1": 34, "branch_groups": [{"branches": 6, "range_cm-1": [0, 187], "kinetic_energy_percent": {"Sr": 41, "Sn": 34, "O": 14, "Cr": 11}}, {"branches": 3, "range_cm-1": [205, 256], "kinetic_energy_percent": {"Cr": 46, "O": 36, "Sn": 11}}, {"branches": 9, "range_cm-1": [265, 422], "kinetic_energy_percent": {"O": 57, "Cr": 35}}, {"branches": 10, "range_cm-1": [431, 609], "kinetic_energy_percent": {"O": 91}}, {"branches": 1, "range_cm-1": [643, 673], "kinetic_energy_percent": {"O": 92}}, {"branches": 1, "range_cm-1": [685, 720], "kinetic_energy_percent": {"O": 94}}], "zero_point_energy_meV_per_atom": 68.3, "vibrational_free_energy_meV_per_atom": {"50 K": 68, "100 K": 67, "200 K": 60, "298 K": 45, "600 K": -35, "1000 K": -197}, "vibrational_entropy_J_per_K_mol_atoms": {"50 K": 0.8, "100 K": 3.6, "200 K": 10.8, "298 K": 17.6, "600 K": 32.5, "1000 K": 44.7}, "isochoric_heat_capacity_J_per_K_mol_atoms": {"50 K": 2.1, "100 K": 6.6, "200 K": 14.6, "298 K": 18.9, "600 K": 23.1, "1000 K": 24.3}, "isochoric_specific_heat_at_298_K_J_per_g_K": 0.465, "mean_on_site_force_constant_N_per_m": {"Sr": 162, "Cr": 335, "Sn": 369, "O": 210}, "rms_displacement_along_one_axis_at_298_K_Å": {"Sr": 0.076, "Cr": 0.055, "Sn": 0.056, "O": 0.072}, "rms_displacement_along_one_axis_at_0_K_Å": {"Sr": 0.039, "Cr": 0.035, "Sn": 0.03, "O": 0.053}, "rms_displacement_by_axis_at_298_K_Å": {"Sr": {"c": 0.089, "perpendicular to c": 0.069}, "Cr": {"c": 0.058, "perpendicular to c": 0.054}, "Sn": {"c": 0.059, "perpendicular to c": 0.054}, "O": {"c": 0.075, "perpendicular to c": 0.07}}}, "ground_state": {"method": "r²SCAN+U", "program": "dft", "energy_above_hull_meV_per_atom": 97, "magnetic_order": "antiferromagnetic"}, "notes_on_the_results": {"notes": ["The zone's boundary is listed only where a wave doubles the cell. The softest mode there has 81% of its kinetic energy on Sr, and moves the atoms mostly along c. Sr moves furthest.", "The forces are those of its calculated antiferromagnetic order at 0 K."]}, "run_times": {"this_property": ["r²SCAN+U single point, 93 runs (spin-polarised): from 13 s (20 atoms, 108 k-points) to 50 s (40 atoms, 54 k-points) on 16 vCPUs (AMD EPYC), summing to 52 min.", "PBEsol+U single point (20 atoms, 49 k-points, spin-polarised): 13 s on 4 vCPUs (AMD EPYC).", "PBEsol+U single point (20 atoms, 196 k-points, spin-polarised): 12 s on 16 vCPUs (AMD EPYC).", "PBEsol+U relaxation (20 atoms, 49 k-points, spin-polarised, 6 steps): 13 s on 16 vCPUs (AMD EPYC).", "PBEsol+U single point with band energies, 2 runs (20 atoms, 196 k-points, spin-polarised): 15 s (bands at 10 k-points) and 22 s (bands at 47 k-points) on 16 vCPUs (AMD EPYC).", "PBEsol+U DFPT permittivity and Born charges with their ground state (20 atoms, 64 k-points, further k-points of its own for the field's response, spin-polarised): 50 s on 16 vCPUs (AMD EPYC).", "phonopy, phonon spectrum and thermal properties from given force constants (10 atoms): 6 s on 4 vCPUs (AMD EPYC).", "phonopy, phonon density of states from given force constants (10 atoms): 3 s on 4 vCPUs (AMD EPYC).", "phonopy, phonon dispersion from given force constants (10 atoms): 1 s on 4 vCPUs (AMD EPYC).", "Together these used 14 vCPU-hours."]}}